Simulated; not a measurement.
{"formula": "CaZr(SO4)3", "space_group": "R3c", "property": "point defect", "of": {"defect": "interstitial Zr"}, "method": {"name": "r²SCAN supercell at one k-point, searched from several starting structures in PBEsol, corrected for its size, and set against HSE06's band edges", "program": "VASP 6.6.1, with our DFT code for the band edges and the permittivity, and pydefect 0.10.1 for the correction"}, "notes": ["Charges from +4 to 0 were calculated, in a supercell of 102 atoms whose images lie 9.4 Å apart. There, at one mean-value k-point, away from Γ, VASP relaxed twelve defect structures with PBEsol, and then, with r²SCAN, the best at each charge that the defect held. A relaxation stops, often at its first step in the second functional, once it is predicted to gain under 4 meV more in the first or 8 meV in the second, and that gain is counted. One that runs out of steps may have up to 50 meV left. The size correction (after Kumagai and Oba) uses a static permittivity of 7.2 to 7.4 by axis.", "Each charge's spin was chosen at a k-point that splits degenerate levels, and in PBEsol unless another came close there, so a higher one may be the true one. Only its likeliest places were calculated, so a lower one may have been missed. Only the nearest neighbours are listed, so longer bonds may be left out.", "The remaining notes are on the crystal's structure and ground state.", "The gap in r²SCAN is typically 20 to 30% too narrow, by our tests."], "caution": "Some of these results are doubtful; see the notes after them.", "values": {"stable_charges": null, "transition_levels": null, "formation_energy_with_fermi_level_at_valence_band_top_eV": null, "formation_energy_with_fermi_level_in_mid_gap_eV": null}, "structure": {"cell": {"a": 8.993, "c": 23.618}, "sites": [["Ca", "6a", 0, 0, -0.0044], ["Zr", "6a", 0, 0, 0.2075], ["S", "18b", 0.0682, 0.3731, 0.2728], ["O", "18b", 0.0283, 0.2073, 0.5582], ["O", "18b", 0.0747, 0.2132, 0.2585], ["O", "18b", 0.0958, 0.4373, 0.6237], ["O", "18b", 0.1906, 0.4527, 0.3218]], "relaxed_in": "r²SCAN", "starting_structure": "a calculated one from the Materials Project"}, "ground_state": {"method": "r²SCAN", "program": "our DFT code", "energy_above_hull_meV_per_atom": 2, "magnetic_order": "none"}, "notes_on_the_results": {"notes": ["The band edges are HSE06's, by our DFT code, 5.9 eV apart. Aligned by the mean electrostatic potential, HSE06's valence-band top lies 0.84 eV below r²SCAN's, and its conduction-band bottom 0.36 eV above r²SCAN's, whose gap is 4.70 eV with the supercell's settings. Unless it is said below, a deep level stays put while those edges move, so its depth changes by that edge's shift.", "The defect's levels aren't settled, since at a charge of +4 and 0 a run didn't finish or didn't settle.", "The study goes on without counting those runs of the defect, so none of the numbers below is settled. That leaves no calculated state at a charge of +4, though one there may be stable. It may lie far lower, so any formation energy below may be far too high, and any charge beyond those that were calculated is a guess. As the Fermi level rises through the gap, the defect's charge goes from +3 to +2, then +1, then 0. (+3/+2) lies 0.53 eV above the valence-band top and 5.37 eV below the conduction-band bottom. (+2/+1) lies 3.69 eV above the valence-band top and 2.21 eV below the conduction-band bottom. (+1/0) lies 5.55 eV above the valence-band top and 0.36 eV below the conduction-band bottom.", "At a charge of +3, with one unpaired electron and 95% of the atoms' spin on one S and three O, it has 3 O at 1.87 to 2.14 Å, and one S atom has moved 0.9 Å away from it. At a charge of +2, it has 4 O at 1.88 to 2.27 Å, and one S atom has moved 1.1 Å away from it. At a charge of +1, with one unpaired electron and 90% of the atoms' spin on one Zr, it has 2 O at 1.92 to 2.20 Å, and one S atom has moved 1.4 Å away from it. At a charge of 0, it has 1 O at 1.83 Å, and one O atom has moved 2.3 Å off its site.", "Formation energy, not settled: 4.12 eV with the Fermi level in mid-gap (−2.31 eV at the valence-band top and 7.46 eV at the conduction-band bottom), under the conditions of growth that favour the defect most, with a chemical potential, counted from the element at 0 K, of −7.47 eV for Zr, in equilibrium with elemental S, solid Zr(SO₄)₂ from the Materials Project and solid ZrO₂ from the Materials Project. Under the conditions that favour it least, it costs 3.11 eV more. Where the energy is below zero, the defect would form until it had moved the Fermi level. These energies put the crystal 2 meV per atom above its competing phases of other formulas, which is within the functional's error, so it is taken as level with them, which narrows the chemical potentials' range or fixes them.", "At a charge of +1 the defect can capture a hole from the valence-band top, which frees 3.69 eV. Its luminescence isn't settled, since its levels aren't, so these numbers are only for information. The atoms then move, by 8.2 amu^½ Å in mass-weighted distance, and give 1.18 eV to phonons, so the emission peaks at 2.51 eV. Of that relaxation, 0.43 eV is the correction for the cell's size, mostly for the ions' polarisation beyond it. The motion and its forces are only those within the cell. By the forces that set off that motion, the phonons' mean energy is 77 meV, and so the Huang–Rhys factor is 15. That makes the band 0.71 eV wide at half its height in the cold, and 0.75 eV at 300 K. The two states' parabolas cross 1.3 eV up, which is the classical barrier to capture without light. Any error in HSE06's gap passes into these energies.", "At a charge of +4 and 0 at least one starting structure didn't settle, or rearranged the whole cell, and is left out. Where Zr has a partly filled d or f shell, its levels are less sure, since r²SCAN misplaces such a shell. No run was made at a negative charge, since the search stops where PBEsol shows no level of the defect's own for more electrons, so such a state isn't ruled out."], "on_the_method": {"known_error": "This sort of defect wasn't checked systematically, but donors' levels deeper than 0.1 eV were 0.4 eV from measured ones on average, and anion vacancies' 0.6 eV; formation energies were 0.5 eV off for Schottky and Frenkel pairs, nearly all in halides, and a like calculation of neutral oxygen vacancies was 0.8 eV off."}}, "run_times": {"this_property": ["Our DFT code, r²SCAN single point (34 atoms, 16 k-points): 9 s on 4 vCPUs (AMD EPYC).", "Our DFT code, HSE06 single point (34 atoms, 16 k-points): 2.1 min on 16 vCPUs (Intel Xeon).", "Our DFT code, r²SCAN single point with band energies (34 atoms, 50 k-points, bands at 4 k-points): 22 s on 16 vCPUs (Intel Xeon).", "Our DFT code, r²SCAN DFPT Γ-point phonons, permittivity and Born charges with their ground state (34 atoms, 16 k-points, further k-points of its own for the field's response): 83 s on 16 vCPUs (AMD EPYC).", "pydefect, finite-size charge corrections, 13 runs: 2 to 5 s each on 4 vCPUs, summing to 33 s.", "Its runs, timed or not, include those on the perfect crystal, and any on an element, but not those behind its hull of competing phases."]}}